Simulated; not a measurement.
{"formula": "SrCu4Ga6", "space_group": "P-6m2", "property": "orbital make-up of the electronic states", "method": {"name": "r²SCAN, with Löwdin's projections of the states", "program": "our DFT code", "known_error": "In our tests on 61 crystals, our DFT code and VASP agreed within 0.05 eV on a centre and 1 point on a share nine times in ten, but another choice of orbitals often changes a share by 10 to 60% of itself, and typically moves a centre by 0.1 eV, or by 0.3 for an early metal's d and 0.7 for a metal's p."}, "notes": ["Our DFT code projects the states on free atoms' orbitals, made orthogonal by Löwdin's method, and our own script averages over energy, so counts and shares are approximate.", "A shell's centre is the mean energy of the middle 80% of its filled states, over all its element's atoms, and its marks are the means around their 10% and 90% points. Its count includes its share of the bonds, so a formally empty shell has one too.", "Energies are from the Fermi level, and states are counted down to −12 eV, or −17 for Ga 4s and Ga 4p. A shell may have gaps between its marks, so its centre is a mean and needn't be a level. Weight in a distant band can pull a mark far out, and the centre too.", "Densities of states are of both spins, and are converged to about 5%, except beside narrow peaks and in dips. Those at the Fermi level are averaged over about 0.1 eV, so beside a steep edge they take in its tail.", "The rest of the states lies in shells that aren't named, such as most elements' outer s, or in no orbital, as between the atoms. Most metals' empty p shells aren't projected on, so their neighbours' counts and shares take in part of that weight.", "The empty d shell of Sr is projected on for the shares, and not for the counts.", "The d shell of Sr is wide enough to take in part of the neighbours' states, so its weight at the Fermi level can be too high."], "values": {"filled_shells": {"Cu 3d": {"electrons_per_atom": 9.7, "centre_eV": -3.72, "lower_mark_eV": -4.7, "upper_mark_eV": -2.7}, "Ga 4s": {"electrons_per_atom": 1.3, "centre_eV": -6.32, "lower_mark_eV": -10.2, "upper_mark_eV": -1.5}, "Ga 4p": {"electrons_per_atom": 2.3, "centre_eV": -3.88, "lower_mark_eV": -8.6, "upper_mark_eV": -0.8}}, "states_at_the_fermi_level_per_eV_per_atom": 0.28, "mean_states_per_eV_per_atom_in_ranges_from_the_fermi_level": {"−1.5 to 0 eV": 0.29, "−0.3 to 0 eV": 0.26, "0 to 0.3 eV": 0.28, "0 to 1.5 eV": 0.27}, "shares_at_the_fermi_level_percent": {"Ga 4p": 52, "Ga 4s": 16, "Cu 3d": 10, "Sr 4d": 10, "the rest": 12}, "states_at_the_fermi_level_per_eV_per_atom_of_its_element": {"Sr 4d": 0.29, "Cu 3d": 0.076, "Ga 4s": 0.08, "Ga 4p": 0.27}}, "structure": {"cell": {"a": 7.098, "c": 4.08}, "sites": [["Sr", "1a", 0, 0, 0], ["Cu", "1c", "1/3", "2/3", 0], ["Cu", "3k", 0.7878, 0.2122, 0.5], ["Ga", "3j", 0.5362, 0.4638, 0], ["Ga", "3k", 0.2018, 0.7982, 0.5]], "relaxed_in": "r²SCAN", "starting_structure": "a calculated one from the Alexandria database"}, "ground_state": {"method": "r²SCAN", "program": "our DFT code", "energy_above_hull_meV_per_atom": 58, "magnetic_order": "none"}, "notes_on_the_results": {"notes": ["Within 1.5 eV of the Fermi level the density of states, per eV and atom and averaged over about 0.1 eV, is highest (0.39) at the lower end of that range. Within 1.5 eV of the Fermi level it is lowest (0.23) at +1.20 eV."]}, "run_times": {"this_property": ["Our DFT code, r²SCAN single point with density of states, 2 runs (11 atoms, 324 k-points, 1,936-point k-mesh for the density of states): 22 to 35 s each on 16 vCPUs (AMD EPYC).", "Of these, the runs added for the analysis of the shells (methods run: r²SCAN) used 9.3 vCPU-minutes.", "Of these, the runs added for the analysis of the Fermi level (methods run: r²SCAN) used 5.9 vCPU-minutes.", "A calculation may also rest on runs that weren't added for it."]}}